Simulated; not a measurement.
{"formula": "Y5Ru2O12", "space_group": "C2/m", "property": "phonon spectrum", "method": {"name": "harmonic phonons by finite displacements in r²SCAN", "program": "The DFT code for the forces and phonopy 4.13 for the interpolation, with our own scripts for the force constants and sums", "known_error": "In our tests of r²SCAN on magnetic insulators, mostly with a U, the highest optical frequency at Γ, without any longitudinal shift, was typically 1% from the measured one and at worst 35% (17 crystals), and the entropy, which lacks the spins' part, up to 22% too low (4)."}, "notes": ["The force constants are from frozen waves at 8 distinct wavevectors, on a superlattice that is at least 11 Å across.", "Its magnetic state has less symmetry than its space group, as has any distortion that comes with it, which can split modes, and where it makes two kinds of one named point, the softer is listed.", "The LO–TO splitting is from Born charges and ε∞ found by perturbation theory with PBEsol+U, on the crystal as relaxed in PBEsol+U, with a U of 3.5 eV on Ru, so the longitudinal modes and the highest frequency are less sure than the rest.", "The sums over the modes are given whether or not the crystal survives to each temperature, and leave out anharmonicity, thermal expansion and the spins' part.", "An instability between the calculated wavevectors could be missed, as could a weak one to a uniform strain.", "The Debye temperature is that of a Debye spectrum with the same mean frequency, and can lie far from the usual one, which rests on the sound waves.", "The dispersion's lines are in the reciprocal axes of the conventional cell, and run from Γ up to the wave that doubles the primitive cell. A point with * is interpolated, which is least sure for the lowest branches, and can make a real mode imaginary. At ζ = 0 the longitudinal modes have their shift for that direction. The moments make some equivalent directions unlike. Each line is only one of those, and its indices don't say which.", "Wavevectors q are in the reciprocal axes of the conventional cell.", "The remaining notes are on the crystal's structure and ground state.", "r²SCAN can choose the wrong magnetic order, or give one to a crystal that really has none."], "caution": "The crystal's structure or ground state is in some doubt; see the notes after the results.", "values": {"has_imaginary_modes": false, "highest_frequency_cm-1": 737, "optical_frequencies_at_gamma_cm-1": [109, 120, 143, 145, 153, 159, 175, 182, 182, 191, 193, 203, 206, 215, 228, 253, 256, 256, 288, 297, 303, 303, 311, 322, 329, 332, 336, 337, 350, 354, 362, 378, 385, 403, 407, 421, 449, 453, 459, 465, 483, 487, 490, 503, 507, 512, 529, 560, 609, 611, 636, 666, 684, 733], "frequencies_at_zone_boundary_cm-1": {"q = (0, 0, 1/2)": [70, 75, 78, 92, 140, 145, 147, 152, 157, 168, 172, 173, 192, 199, 205, 206, 225, 237, 241, 249, 255, 291, 293, 299, 303, 317, 323, 329, 330, 332, 341, 358, 371, 371, 389, 389, 401, 415, 449, 457, 459, 466, 474, 484, 492, 493, 505, 512, 521, 546, 551, 608, 622, 636, 663, 728, 736], "q = (1, 0, 1/2)": [79, 92, 107, 121, 122, 132, 138, 159, 165, 174, 182, 186, 188, 199, 205, 209, 214, 229, 233, 246, 262, 293, 299, 301, 306, 309, 313, 320, 329, 332, 347, 356, 362, 376, 377, 390, 395, 414, 441, 452, 460, 462, 465, 484, 488, 499, 505, 518, 521, 549, 552, 559, 638, 664, 701, 730, 732], "q = (1, 0, 0)": [82, 92, 97, 99, 122, 122, 156, 159, 165, 168, 171, 175, 184, 191, 194, 217, 220, 230, 254, 261, 271, 288, 296, 298, 308, 311, 322, 327, 330, 334, 338, 339, 366, 371, 372, 391, 394, 414, 454, 454, 460, 464, 470, 474, 489, 501, 507, 513, 533, 541, 549, 559, 663, 664, 687, 727, 734], "q = (1/2, 1/2, 1/2)": [100, 114, 120, 123, 130, 132, 146, 151, 163, 164, 177, 185, 187, 198, 203, 210, 225, 230, 232, 245, 250, 253, 303, 309, 310, 328, 331, 340, 340, 352, 372, 374, 381, 383, 393, 397, 407, 414, 419, 441, 452, 454, 460, 465, 491, 491, 496, 523, 528, 538, 562, 613, 627, 648, 671, 700, 706], "q = (1/2, 1/2, 0)": [104, 106, 110, 114, 123, 128, 141, 142, 152, 155, 168, 181, 192, 204, 211, 218, 221, 229, 238, 242, 254, 264, 288, 302, 319, 325, 337, 349, 357, 364, 370, 374, 376, 384, 385, 397, 407, 411, 425, 433, 456, 457, 458, 468, 468, 474, 507, 523, 531, 536, 569, 626, 630, 649, 675, 682, 720]}, "dispersion_cm-1": {"(ζ, 0, 0)": {"ζ = 0": [0, 0, 0, 109, 121, 143, 145, 156, 159, 175, 182, 184, 191, 193, 204, 206, 215, 230, 253, 256, 274, 288, 297, 303, 304, 311, 322, 329, 332, 336, 337, 354, 362, 369, 378, 385, 403, 416, 449, 453, 459, 463, 465, 483, 487, 503, 507, 512, 523, 529, 570, 609, 636, 663, 684, 719, 733], "ζ = 1/2*": [48, 51, 99, 105, 115, 135, 138, 154, 156, 170, 175, 184, 187, 198, 199, 214, 218, 229, 254, 256, 273, 287, 299, 301, 303, 310, 324, 328, 329, 335, 335, 356, 361, 367, 376, 388, 401, 414, 448, 453, 457, 464, 467, 480, 488, 506, 507, 510, 520, 540, 567, 573, 657, 662, 688, 721, 735], "ζ = 1": [82, 92, 97, 99, 122, 122, 156, 159, 165, 168, 171, 175, 184, 191, 194, 217, 220, 230, 254, 261, 271, 288, 296, 298, 308, 311, 322, 327, 330, 334, 338, 339, 366, 371, 372, 391, 394, 414, 454, 454, 460, 464, 470, 474, 489, 501, 507, 513, 533, 541, 549, 559, 663, 664, 687, 727, 734]}, "(0, ζ, 0)": {"ζ = 0": [0, 0, 0, 112, 120, 143, 145, 153, 159, 175, 182, 182, 191, 193, 203, 206, 215, 228, 253, 256, 256, 288, 298, 303, 303, 311, 325, 332, 336, 337, 350, 353, 362, 368, 378, 385, 403, 407, 421, 449, 456, 459, 465, 483, 490, 503, 507, 512, 529, 560, 583, 609, 611, 666, 666, 684, 733], "ζ = 1/2*": [95, 97, 115, 120, 122, 124, 134, 151, 152, 165, 169, 183, 198, 199, 200, 209, 228, 231, 240, 241, 256, 264, 295, 299, 318, 331, 338, 339, 350, 363, 371, 375, 375, 383, 393, 394, 410, 410, 427, 428, 456, 456, 458, 469, 473, 474, 507, 526, 528, 543, 576, 589, 649, 656, 668, 683, 719], "ζ = 1": [82, 92, 97, 99, 122, 122, 156, 159, 165, 168, 171, 175, 184, 191, 194, 217, 220, 230, 254, 261, 271, 288, 296, 298, 308, 311, 322, 327, 330, 334, 338, 339, 366, 371, 372, 391, 394, 414, 454, 454, 460, 464, 470, 474, 489, 501, 507, 513, 533, 541, 549, 559, 663, 664, 687, 727, 734]}, "(0, 0, ζ)": {"ζ = 0": [0, 0, 0, 109, 121, 143, 145, 157, 159, 175, 182, 183, 191, 193, 203, 206, 215, 238, 253, 256, 260, 288, 297, 303, 303, 311, 322, 329, 336, 337, 350, 354, 362, 378, 381, 385, 403, 414, 449, 453, 459, 465, 483, 487, 488, 503, 507, 510, 512, 529, 561, 609, 611, 636, 684, 714, 733], "ζ = 1/4*": [39, 44, 80, 99, 114, 145, 150, 151, 156, 174, 175, 184, 192, 200, 204, 212, 219, 227, 251, 253, 257, 288, 296, 302, 303, 313, 323, 329, 334, 335, 341, 356, 374, 375, 377, 390, 402, 414, 449, 455, 459, 466, 479, 486, 487, 498, 506, 512, 517, 536, 558, 609, 616, 636, 673, 722, 735], "ζ = 1/2": [70, 75, 78, 92, 140, 145, 147, 152, 157, 168, 172, 173, 192, 199, 205, 206, 225, 237, 241, 249, 255, 291, 293, 299, 303, 317, 323, 329, 330, 332, 341, 358, 371, 371, 389, 389, 401, 415, 449, 457, 459, 466, 474, 484, 492, 493, 505, 512, 521, 546, 551, 608, 622, 636, 663, 728, 736]}}, "density_of_states": {"bin_width_cm-1": 40, "percent_of_modes": [0, 1, 5, 9, 9, 8, 5, 7, 10, 9, 5, 9, 6, 5, 2, 2, 3, 3, 1]}, "mean_frequency_cm-1": 349, "mean_frequency_by_element_cm-1": {"Y": 189, "Ru": 266, "O": 429}, "debye_temperature_of_the_mean_frequency_K": 669, "widest_gap_cm-1": 0, "zero_point_energy_meV_per_atom": 64.9, "vibrational_free_energy_meV_per_atom": {"50 K": 65, "100 K": 64, "200 K": 56, "298 K": 40, "600 K": -44, "1000 K": -211}, "vibrational_entropy_J_per_K_mol_atoms": {"50 K": 0.8, "100 K": 3.9, "200 K": 11.6, "298 K": 18.6, "600 K": 33.7, "1000 K": 45.9}, "isochoric_heat_capacity_J_per_K_mol_atoms": {"50 K": 2.2, "100 K": 7.3, "200 K": 15.3, "298 K": 19.4, "600 K": 23.3, "1000 K": 24.3}, "isochoric_specific_heat_at_298_K_J_per_g_K": 0.439, "mean_on_site_force_constant_N_per_m": {"Y": 220, "Ru": 562, "O": 193}, "rms_displacement_along_one_axis_at_298_K_Å": {"Y": 0.064, "Ru": 0.056, "O": 0.075}, "rms_displacement_along_one_axis_at_0_K_Å": {"Y": 0.034, "Ru": 0.03, "O": 0.054}, "rms_displacement_by_axis_at_298_K_Å": {"Y": {"a": 0.062, "b": 0.066, "c": 0.063}, "Ru": {"a": 0.055, "b": 0.055, "c": 0.057}, "O": {"a": 0.076, "b": 0.074, "c": 0.076}}}, "structure": {"cell": {"a": 12.305, "b": 5.788, "c": 7.322, "beta": 107.5}, "sites": [["Y", "2a", 0, 0, 0], ["Y", "4i", 0.303, 0, 0.1401], ["Y", "4i", 0.3103, 0, 0.6714], ["Ru", "4h", 0, 0.2357, 0.5], ["O", "4i", -0.0001, 0, 0.3069], ["O", "4i", 0.4994, 0, 0.3182], ["O", "8j", 0.1534, 0.2509, 0.0746], ["O", "8j", 0.1637, 0.2581, 0.5825]], "relaxed_in": "r²SCAN", "starting_structure": "a calculated one from the Open Quantum Materials Database"}, "ground_state": {"method": "r²SCAN", "program": "dft", "energy_above_hull_meV_per_atom": 0, "magnetic_order": "antiferromagnetic"}, "notes_on_the_results": {"notes": ["The optical frequencies at Γ are without the shift of the longitudinal modes, which takes none above the highest.", "The zone's boundary is listed only where a wave doubles the cell. The softest mode there has 53% of its kinetic energy on Ru, 25% on O and 23% on Y, and moves the atoms mostly along b.", "The spectrum has no gap wider than 6 cm⁻¹.", "The forces are those of its calculated antiferromagnetic order at 0 K.", "The remaining notes are on the crystal's structure and ground state.", "Without a U, the gap in r²SCAN of a compound with moments on an open d shell can be several times too narrow.", "The ground state leaves out spin–orbit coupling, which is strong on Ru, and can change or remove the moments, and with them the order and any gap."]}, "run_times": {"this_property": ["r²SCAN single point, 271 runs (spin-polarised): from 63 s (38 atoms, 72 k-points) to 5.1 min (76 atoms, 36 k-points) on 16 vCPUs (AMD EPYC), summing to 11 h.", "PBEsol+U single point, 2 runs (38 atoms, spin-polarised): 15 s (24 k-points) and 44 s (90 k-points) on 16 vCPUs (AMD EPYC).", "PBEsol+U relaxation (38 atoms, 24 k-points, spin-polarised, 7 steps): 32 s on 16 vCPUs (AMD EPYC).", "PBEsol+U single point with band energies, 2 runs (38 atoms, 90 k-points, spin-polarised): 45 s (bands at 53 k-points) and 90 s (bands at 105 k-points) on 16 vCPUs (AMD EPYC).", "PBEsol+U DFPT permittivity and Born charges with their ground state (38 atoms, 60 k-points, 96-point k-mesh for the field's response in a reduced basis, spin-polarised): 14 min on 32 vCPUs (AMD EPYC).", "phonopy, phonon spectrum and thermal properties from given force constants (19 atoms): 9 s on 4 vCPUs (AMD EPYC).", "phonopy, phonon density of states from given force constants (19 atoms): 5 s on 4 vCPUs (AMD EPYC).", "phonopy, phonon dispersion from given force constants (19 atoms): 2 s on 4 vCPUs (AMD EPYC).", "Together these used 191 vCPU-hours."]}}